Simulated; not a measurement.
{"molecule": "RuHF", "what": "The cross section and rate for the ionisation of fluorohydridoruthenium by electrons, with its polarisability, in the gas", "formula": "HFRu", "about": "Each species is calculated as one molecule in vacuum, in its lowest form found. Molecules are chosen to fill series, and some have never been made.", "series": ["The ions of MHF, in the gas", "The ions of RuFX, in the gas", "The ions of RuHX, in the gas", "The ions of RuHₙF, in the gas", "The ions of RuH₂₋ₙFₙ, in the gas", "The ions of RuHFₙ, in the gas"], "method": {"structure": "The lowest form found of the neutral, a quintet, from starts that the learned potential OrbMol-v2 proposed. It was relaxed in ωB97X-D3(BJ), in PySCF.", "cross_section": "The binary-encounter-Bethe (BEB) model of Kim and Rudd (Phys. Rev. A 50, 3954), a formula with no fitted constant, on the binding and kinetic energies of Hartree–Fock orbitals from PySCF 2.15.1. Those are in def2-TZVP. The level with the largest share (90%) of the orbital that ωB97X-D3(BJ)'s ion lacks is moved to ωB97M-V's vertical ionisation energy, as is any that lies above that, and the others keep Hartree–Fock's energies, which are often too deep. The rates depend strongly on those levels, so they're rougher than the peak. It's the total over all the ions that a collision gives, but leaves out excitation followed by autoionisation. Orbitals of like energies are listed together. Atoms beyond Ne have that basis uncontracted, and SBKJC core potentials, after Huo and Kim (Chem. Phys. Lett. 319, 576). Ionisation from those cores is left out.", "on_G₀W₀'s_levels": "The same sum, on ωB97X-D3(BJ)'s orbitals in that basis, with their binding energies from PySCF's G₀W₀ (density-fitted, by analytic continuation), and with no level moved. Each estimates a band of the photoelectron spectrum, without spin–orbit coupling, though beyond about 20 eV a real band often breaks up into satellites. Levels that DFT puts deeper than 40 eV only keep DFT's energies, and are marked so. A level's make-up is Löwdin's, in the free atoms' orbitals. Each spin has levels of its own, which only roughly stand for the ion's multiplets.", "dipole_and_polarisability": "ωB97M-V without its VV10 term, in PySCF, with all electrons in x2c-TZVPPall and diffuse functions. The polarisability is the electronic part alone, from the dipole in small static fields."}, "checks_against_measurements": ["On 1 measured peak cross section of a transition metal's compound, BEB on Hartree–Fock's levels is off by 0.30 Å² (2.0%), but that is too few to judge. BEB on G₀W₀'s levels is off by 9.7%.", "The rates, and the cross sections away from the peak, aren't checked.", "On 23 measured first photoelectron bands of transition metals' compounds (mostly closed shells), G₀W₀ is off by a mean of 0.25 eV (2.6%) and at most 0.7 eV, which passes the limit of 5% that was set beforehand. Their deeper levels aren't checked.", "On 16 measured polarisabilities (of hydrides, halides, three metallocenes and OsO4), ωB97M-V is off by a mean of 0.31 Å³ (3.6%), which passes the limit of 6% that was set beforehand, as do its trends. It had no case like this one, so this counts as unchecked."], "doubts": ["Some of these results are doubtful; see the notes after them."], "vertical_ionisation_energy_eV": {"ωB97M-V": 9.84, "PBE0-D3(BJ)": 9.91, "r²SCAN-D4": 9.85, "B2GP-PLYP-D3(BJ)": 10.04, "CCSD(T)": 10.03}, "Hartree–Fock_orbitals_[binding_eV,kinetic_eV,electrons]": [[10.1, 21.2, 1, "moved to the ionisation energy"], [12.0, 26.6, 1], [12.0, 69.5, 1], [13.3, 74.0, 1], [14.4, 82.6, 2], [14.7, 71.0, 1], [15.2, 77.6, 2], [15.7, 71.9, 1], [16.4, 76.4, 1], [17.4, 71.5, 2], [18.4, 73.9, 1], [40.2, 105.7, 2], [58.1, 60.8, 3], [65.7, 60.0, 2], [67.0, 60.7, 1], [86.3, 37.6, 1], [92.9, 37.2, 1], [713.1, 1013.4, 2]], "BEB_cross_section_Å²": {"10 eV": 0.013, "12 eV": 0.189, "15 eV": 0.704, "20 eV": 1.94, "30 eV": 3.8, "50 eV": 5.36, "70 eV": 5.84, "100 eV": 5.93, "200 eV": 5.1, "500 eV": 3.22, "1000 eV": 2.02}, "its_peak": {"eV": 90, "Å²": 5.95}, "BEB_rate_coefficient_for_Maxwellian_electrons_m³_per_s": {"kT = 2 eV": {"value": 1.2e-16, "with_the_methods'_highest_and_lowest_ionisation_energies": [1.1e-16, 1.2e-16]}, "kT = 3 eV": {"value": 1e-15, "with_the_methods'_highest_and_lowest_ionisation_energies": [9.7e-16, 1e-15]}, "kT = 5 eV": {"value": 7e-15, "with_the_methods'_highest_and_lowest_ionisation_energies": [6.8e-15, 7e-15]}, "kT = 10 eV": {"value": 3.8e-14, "with_the_methods'_highest_and_lowest_ionisation_energies": [3.7e-14, 3.8e-14]}}, "on_G₀W₀'s_levels": {"G₀W₀_levels_[binding_eV,kinetic_eV,electrons,make-up]": [[9.7, 31.7, 1, "36% Ru 5s, 32% H 1s"], [10.0, 67.8, 1, "100% Ru 4d"], [11.2, 38.3, 1, "57% H 1s, 20% F 2p"], [11.3, 74.9, 1, "56% Ru 4d, 33% F 2p"], [11.9, 82.8, 1, "62% Ru 4d, 37% F 2p"], [12.1, 69.2, 1, "100% Ru 4d"], [12.5, 66.7, 1, "41% F 2p, 35% Ru 4d"], [12.9, 69.1, 1, "95% Ru 4d"], [13.6, 77.3, 2, "90% F 2p"], [14.8, 73.3, 3, "64% F 2p, 32% Ru 4d"], [15.9, 73.9, 1, "57% F 2p, 35% Ru 4d"], [34.8, 107.3, 2, "94% F 2s"], [53.1, 60.8, 3, "99% Ru 4p", "DFT's"], [56.4, 60.6, 3, "100% Ru 4p", "DFT's"], [76.9, 37.6, 1, "99% Ru 4s", "DFT's"], [79.8, 37.6, 1, "99% Ru 4s", "DFT's"], [672.3, 1012.9, 2, "100% F 1s", "DFT's"]], "BEB_cross_section_Å²": {"10 eV": 0.0197, "12 eV": 0.3, "15 eV": 1.16, "20 eV": 2.78, "30 eV": 4.88, "50 eV": 6.61, "70 eV": 7.14, "100 eV": 7.19, "200 eV": 6.1, "500 eV": 3.81, "1000 eV": 2.37}, "its_peak": {"eV": 86, "Å²": 7.23}, "BEB_rate_coefficient_for_Maxwellian_electrons_m³_per_s": {"kT = 2 eV": 1.8e-16, "kT = 3 eV": 1.5e-15, "kT = 5 eV": 9.9e-15, "kT = 10 eV": 5e-14}, "agreement": "Its first level, at 9.71 eV, is 2% below ωB97M-V's vertical ionisation energy without its spin–orbit shift. Its peak is 22% above that on Hartree–Fock's levels, and its rate at kT = 3 eV is 50% above theirs."}, "in_ωB97M-V": {"dipole_moment_D": 1.59, "mean_polarisability_Å³": 5.68}, "atoms_in_ωB97X-D3(BJ)_Å": "Ru 0.000 0.000 0.000; H -0.766 -1.478 -0.216; F 1.306 1.236 0.628", "notes_on_the_results": {"doubts": ["The triplet of RuHF lies too close to its quintet to be sure of its spin.", "In the reference determinant of B2GP-PLYP-D3(BJ), RuHF⁺ at the neutral's structure is a mixture of spins (⟨S²⟩ is 4.13, against 3.75 for a pure quartet), which makes B2GP-PLYP-D3(BJ) less sure."]}, "run_times": ["ωB97X-D3(BJ) relaxations of a neutral species, with its vibrations, and its single points in four functionals and with spin–orbit coupling, and its ions at that structure, its Hartree–Fock orbitals and its dipole in small fields, in PySCF (3 atoms): 410 s on 4 vCPUs (AMD EPYC).", "ωB97X-D3(BJ) single points of a neutral and its cation, with the neutral's Hartree–Fock orbitals and G0W0 levels, in PySCF (3 atoms): 29 s on 4 vCPUs (Intel Xeon)."]}